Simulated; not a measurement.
{"formula": "Ca2Pt2AsP", "space_group": "Pmc2_1", "property": "electric field gradients and quadrupole couplings", "method": {"name": "r²SCAN", "program": "dft", "known_error": "In our tests on 74 crystals, 83 quadrupole couplings of various elements lay typically 10% from the measured ones, and within 25% four times in five, though small ones can be far off."}, "notes": ["The gradients are for atoms at rest. Vzz is the tensor's principal value of largest size. A coupling is the size of eQVzz/h, for the isotope's tabulated quadrupole moment Q (Stone, IAEA, INDC(NDS)-0833, 2021). A site's number counts its element's sites in the structure's order.", "Spin–orbit coupling is left out, which can move the gradients at and beside Pt. In our tests it moved some heavy elements' by next to nothing, and Bi's in Bi₂Se₃ by over half."], "caution": "Some of these results are doubtful; see the notes after them.", "values": {"sites": {"Ca1": {"Vzz_1e21_V_per_m2": -2.49, "asymmetry": 0.15, "isotope": "43Ca", "quadrupole_coupling_size_MHz": 2.45, "highest_NQR_line_MHz": 0.525}, "Ca2": {"Vzz_1e21_V_per_m2": 0.83, "asymmetry": 0.38, "isotope": "43Ca", "quadrupole_coupling_size_MHz": 0.814, "highest_NQR_line_MHz": 0.172}, "Pt1": {"Vzz_1e21_V_per_m2": null}, "Pt2": {"Vzz_1e21_V_per_m2": null}, "As": {"Vzz_1e21_V_per_m2": -13.7, "asymmetry": 0.14, "Vzz_axis": "along a", "isotope": "75As", "quadrupole_coupling_size_MHz": 103, "highest_NQR_line_MHz": 51.7}, "P": {"Vzz_1e21_V_per_m2": -4.58, "asymmetry": 0.95}}}, "structure": {"cell": {"a": 4.374, "b": 8.434, "c": 6.683}, "sites": [["Ca", "2a", 0, 0.0909, 0], ["Ca", "2a", 0, 0.376, 0.4383], ["Pt", "2b", 0.5, 0.1651, 0.6941], ["Pt", "2b", 0.5, 0.3391, 0.0599], ["As", "2b", 0.5, 0.1189, 0.3199], ["P", "2b", 0.5, 0.4309, 0.7398]], "relaxed_in": "r²SCAN", "starting_structure": "a calculated one, made by putting other elements into a structure from the Materials Project or the Crystallography Open Database and relaxing it with the learned potential PET-OMat"}, "ground_state": {"method": "r²SCAN", "program": "dft", "energy_above_hull_meV_per_atom": 0, "magnetic_order": "none"}, "notes_on_the_results": {"notes": ["In 10²¹ V/m², Vzz comes out as +23.8 (asymmetry 0.44) at Pt1 and +18.1 (asymmetry 0.04) at Pt2. That isn't given as a value, since it's what is left of large parts that cancel, on which our codes have disagreed.", "By Löwdin's projections, As's p orbital along the axis of Vzz holds 1.50 electrons, and the two across it 1.26 each on average. These counts move charge from anions to cations, so they compare only between sites with like neighbours, and to about 0.03 electron. In our tests such counts followed large changes of a gradient, but not always those of about 10%.", "At Ca1, Ca2 and P, a coarser mesh of k-points may change the gradient by up to a quarter, or by 0.04 × 10²¹ V/m² where it is small.", "Where the asymmetry is near 1, Vzz's sign and axis say little.", "The remaining notes are on the crystal's structure and ground state.", "The ground state's bands, in r²SCAN, touch or overlap only slightly, and that functional can close a real gap."]}, "run_times": {"this_property": ["r²SCAN single point with electric field gradients, 2 runs (12 atoms): 19 s (400 k-points) and 23 s (770 k-points) on 16 vCPUs (AMD EPYC).", "r²SCAN single point (12 atoms, 400 k-points): 23 s on 16 vCPUs (AMD EPYC).", "Together these used 17 vCPU-minutes."]}}